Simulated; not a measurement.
{"formula": "ZrCoZnAl", "space_group": "F-43m", "property": "plasma frequency and Fermi velocity", "method": {"name": "r²SCAN", "program": "The DFT code and BoltzTraP2 26.3.1", "known_error": "In our tests on 28 metals, its plasma frequencies missed the measured ones by 13% in the median and were mostly too high, most of all in the magnets Fe and FeSn, at 1.7 and 2.6 times the measured."}, "notes": ["BoltzTraP2 interpolated the bands from 169 irreducible k-points. The sums over the Fermi surface are at 300 K, without spin–orbit coupling, averaged over magnetic domains. The plasma frequency is Drude's, unscreened. All electrons are taken to have one mean free path λ, which isn't calculated. Correlations that make electrons heavier are left out.", "These are the figures of the magnetic order that is given, and can change much with that order.", "The remaining notes are on the crystal's structure and ground state.", "r²SCAN puts the magnetic metals Cr, Fe and Co too low in energy beside many of their compounds, so one that has been made can seem unstable, most of all where that element is among its competing phases.", "r²SCAN can give a metal moments that are too large, or that the real one lacks, and can choose the wrong order."], "caution": "The crystal's structure or ground state is in some doubt; see the notes after the results.", "structure": {"cell": {"a": 6.209}, "sites": [["Zr", "4a", 0, 0, 0], ["Co", "4c", 0.25, 0.25, 0.25], ["Zn", "4d", 0.75, 0.75, 0.75], ["Al", "4b", 0.5, 0.5, 0.5]], "relaxed_in": "r²SCAN", "starting_structure": "a calculated one from the Open Quantum Materials Database"}, "values": {"plasma_frequency_eV": 1.76, "rms_fermi_velocity_1e5_m_per_s": 3.06, "resistivity_times_mean_free_path_1e-16_ohm_m2": 52.4}, "ground_state": {"method": "r²SCAN", "program": "dft", "energy_above_hull_meV_per_atom": 109, "magnetic_order": "antiferromagnetic"}, "notes_on_the_results": {"notes": ["On their own k-mesh, these sums have 0.19 states per eV and atom at the Fermi level.", "The remaining notes are on the crystal's structure and ground state.", "In its magnetic order, a distortion strains the crystal by up to 0.3% and shifts atoms by up to 0.01 Å, which is averaged out in the structure that is given."]}, "run_times": {"this_property": ["r²SCAN single point with band energies, 3 runs (8 atoms, 864 k-points, spin-polarised): from 14 s (bands at 88 k-points) to 38 s (bands at 320 k-points) on 16 vCPUs (Intel Xeon), summing to 90 s.", "BoltzTraP2, band interpolation and Boltzmann transport, 2 runs (8 atoms, 6 bands): 3 s (88 irreducible k-points) and 3 s (169 irreducible k-points) on 4 vCPUs (AMD EPYC).", "Together these used 24 vCPU-minutes."]}}